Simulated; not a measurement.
{"formula": "Ca2LuNbO6", "space_group": "P2_1/c", "property": "quasiparticle band gap", "method": {"name": "G₀W₀ from r²SCAN with the DFT code's correction for the incomplete basis and the self-energy's off-diagonal terms, without phonons or spin–orbit coupling, but for the values that name the coupling", "program": "The DFT code, with the basis correction and the off-diagonal terms from", "known_error": "In our tests on 3 compounds of Lu, G₀W₀ from r²SCAN with the basis correction and the self-energy's diagonal alone was 0.5 eV (8%) wider than the one measured band gap, of 5.79 eV. It lay from 0 to 0.12 eV below the 2 measured optical gaps, which excitons can lower, and differed from them by 4% in the median. Spin–orbit coupling was included in 2 of those tests. This record also has the off-diagonal terms, which usually narrow the gaps of Lu's oxides. With them and with spin–orbit coupling, in one compound of Lu, G₀W₀ from r²SCAN was 0.1 eV (1%) wider than the one measured band gap, of 5.79 eV."}, "notes": ["For the gap with spin–orbit coupling, each band edge is moved as the coupling moves it in r²SCAN.", "r²SCAN puts lutetium's filled 4f level too high, so the change that the coupling makes there may be far too large.", "Excitons absorb light below this gap: by some tens of meV in a covalent semiconductor, by up to several tenths of an eV in an oxide, and by 1 to 4 eV where molecular ions or separate groups, such as NO₂⁻ or VO₄³⁻, hold them.", "Coordinates of k are in the reciprocal axes of the conventional cell."], "caution": "Some of these results are doubtful; see the notes after them.", "values": {"band_gap_eV": 5.5, "gap_type": "direct, or nearly so", "valence_top_at": "Γ", "conduction_bottom_at": "Γ", "least_direct_gap_eV": 5.5, "numerical_error_eV": 0.25, "quasiparticle_weight_at_valence_top": null, "quasiparticle_weight_at_conduction_bottom": 0.8, "gap_between_the_same_states_in_r²SCAN_eV": null, "gap_between_the_same_states_with_bare_exchange_eV": null, "band_gap_with_spin_orbit_eV": 5.31, "gap_type_with_spin_orbit": "direct", "least_direct_gap_with_spin_orbit_eV": 5.31}, "structure": {"cell": {"a": 5.552, "b": 5.766, "c": 9.719, "beta": 124.76}, "sites": [["Ca", "4e", 0.2623, 0.054, 0.7477], ["Lu", "2a", 0, 0, 0], ["Nb", "2d", 0.5, 0, 0.5], ["O", "4e", 0.1546, 0.0432, 0.2634], ["O", "4e", 0.2637, 0.6876, 0.0538], ["O", "4e", 0.3785, 0.213, 0.0617]], "relaxed_in": "r²SCAN", "starting_structure": "a calculated one from the Open Quantum Materials Database"}, "ground_state": {"method": "r²SCAN", "program": "dft", "energy_above_hull_meV_per_atom": 0, "band_gap_eV": 3.79, "magnetic_order": "none"}, "notes_on_the_results": {"notes": ["Other k-points, in another valley or along a flat band, lie so near an edge in energy that whether the gap is direct is too close to tell. Taken at face value, the valence band is 0.05 eV lower at the zone-boundary point k = (0.5, 0, 0) than at Γ.", "On 32 k-points, with the screening and the empty bands cut off at 100 eV, G₀W₀'s gap is an unconverged 5.64 eV between the two states that form the edges with the basis correction, but before the bands mix. Extrapolating the mesh, from 8 and 32 points, changes that by +0.01 eV. The DFT code's own correction for the incomplete basis, taken from two further runs on that finer mesh, one without it and one with it and with the program's own choice of bands and screening cutoff, changes it by +0.14 eV. The self-energy's off-diagonal terms, which let the bands mix, are from one more run on that mesh, and change the gap by −0.27 eV. The numerical error is about ±0.25 eV, mostly from the basis. The basis's share of that error isn't measured for this crystal, but is taken as 40% of the correction, and at least 0.25 eV. That of the mixing isn't estimated, and is left out.", "Where r²SCAN mixes Lu's filled 4f levels into the valence top, the off-diagonal terms can undo part of that and raise the top, though no second code has checked by how much.", "The off-diagonal terms bring another state to the valence top, so its weight Z and the gaps between the same states aren't given.", "The compact f levels of Lu converge very slowly with the basis in GW, so where they form a band edge, the gap rests on the DFT code's correction for that basis, and may be off by a few tenths of an eV. Its accuracy isn't established for Lu, where the error may be larger.", "The quasiparticle equation is linearised, but for the off-diagonal terms' effect, which is the difference between its roots with and without them. The weights Z are from the runs without the basis correction.", "The DFT code gives the quasiparticle levels and their correction for the basis, and our own scripts extrapolate them in k-points and interpolate them onto a denser mesh of k-points.", "The remaining notes are on the crystal's structure and ground state.", "Learned potentials relaxed some other structures of this formula and put them higher, and DFT didn't calculate them, so one may still be lower."]}, "run_times": {"this_property": ["G₀W₀@r²SCAN quasiparticle energies with their ground state (20 atoms, 8 k-points, 674 bands, 100 eV screening cutoff): 61 s on 4 vCPUs (Intel Xeon).", "G₀W₀@r²SCAN quasiparticle energies with their ground state (20 atoms, 32 k-points, 674 bands, 100 eV screening cutoff): 69 s on 16 vCPUs (AMD EPYC).", "r²SCAN single point with band energies (20 atoms, 36 k-points, bands at 9 k-points): 19 s on 4 vCPUs (Intel Xeon).", "G₀W₀@r²SCAN quasiparticle energies without the basis correction, with their ground state (20 atoms, 32 k-points, 674 bands, 100 eV screening cutoff): 4.7 min on 4 vCPUs (Intel Xeon).", "G₀W₀@r²SCAN quasiparticle energies with the basis correction, with their ground state (20 atoms, 32 k-points, 478 bands, 100 eV screening cutoff): 5.5 min on 4 vCPUs (Intel Xeon).", "G₀W₀@r²SCAN quasiparticle energies with the basis correction and off-diagonal terms, with their ground state (20 atoms, 32 k-points, 478 bands, 100 eV screening cutoff): 10 min on 4 vCPUs (Intel Xeon).", "r²SCAN+SOC single point with band energies (20 atoms, 36 k-points, with a search for the band edges over many further k-points): 19 s on 16 vCPUs (AMD EPYC).", "Together these used 1.9 vCPU-hours."]}}